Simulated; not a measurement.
{"formula": "Sr2Pt6GaGe", "space_group": "C2/m", "property": "electric field gradients and quadrupole couplings", "method": {"name": "r²SCAN", "program": "dft", "known_error": "These runs use's own PAW data, which differ from the ground state's."}, "notes": ["The gradients are for atoms at rest. Vzz is the tensor's principal value of largest size. A coupling is the size of eQVzz/h, for the isotope's tabulated quadrupole moment Q (Stone, IAEA, INDC(NDS)-0833, 2021). A site's number counts its element's sites in the structure's order.", "Spin–orbit coupling is left out, which can move the gradients at and beside Pt. In our tests it moved some heavy elements' by next to nothing, and Bi's in Bi₂Se₃ by over half."], "caution": "Some of these results are doubtful; see the notes after them.", "structure": {"cell": {"a": 12.215, "b": 5.551, "c": 8.312, "beta": 131.96}, "sites": [["Sr", "4i", 0.255, 0, 0.8037], ["Pt", "4i", 0.2487, 0, 0.3803], ["Pt", "8j", 0.0201, 0.2465, 0.2756], ["Ga", "2a", 0, 0, 0], ["Ge", "2d", 0, 0.5, 0.5]], "relaxed_in": "r²SCAN", "starting_structure": "a calculated one from the Alexandria database"}, "values": {"sites": {"Sr": {"Vzz_1e21_V_per_m2": -1.09, "asymmetry": 0.75, "isotope": "87Sr", "quadrupole_coupling_size_MHz": 8.0, "highest_NQR_line_MHz": 1.27}, "Pt1": {"Vzz_1e21_V_per_m2": -21.0, "asymmetry": 0.33, "Vzz_axis": "at 26° to its shortest bond (to Ge)"}, "Pt2": {"Vzz_1e21_V_per_m2": -24.3, "asymmetry": 0.31, "Vzz_axis": "at 35° to its shortest bond (to Ge)"}, "Ga": {"Vzz_1e21_V_per_m2": -11.5, "asymmetry": 0.17, "isotope": "69Ga", "quadrupole_coupling_size_MHz": 47.7, "highest_NQR_line_MHz": 24.0}, "Ge": {"Vzz_1e21_V_per_m2": -10.2, "asymmetry": 0.0, "isotope": "73Ge", "quadrupole_coupling_size_MHz": 48.2, "highest_NQR_line_MHz": 8.04}}}, "ground_state": {"method": "r²SCAN", "program": "dft", "energy_above_hull_meV_per_atom": 92, "magnetic_order": "none"}, "notes_on_the_results": {"notes": ["By Löwdin's projections in the DFT code, Pt1's d orbitals hold 9.08 electrons, and dxy + dx²−y² − (dxz + dyz)/2 − dz² is +0.22, with z along the axis of Vzz; Pt2's d orbitals hold 9.09 electrons, and dxy + dx²−y² − (dxz + dyz)/2 − dz² is +0.18, with z along the axis of Vzz. These counts move charge from anions to cations, so they compare only between sites with like neighbours, and to about 0.03 electron. A positive imbalance makes Vzz more positive, but uneven p orbitals, which aren't counted, often outweigh it.", "The gradient at Pt1 and Pt2 is what is left of large parts that cancel.", "At Sr, Ga and Ge, a coarser mesh of k-points may change the gradient by up to a quarter, or by 0.04 × 10²¹ V/m² where it is small.", "We haven't compared a gradient at Pt1 and Pt2 with measurement, so the known error doesn't cover it."]}, "run_times": {"this_property": ["r²SCAN single point with electric field gradients (10 atoms, 2,025 k-points): 1.8 min on 16 vCPUs (Intel Xeon).", "r²SCAN single point with electric field gradients on a coarser k-mesh as a check (10 atoms, 1,008 k-points): 31 s on 16 vCPUs (Intel Xeon).", "r²SCAN single point (10 atoms, 486 k-points): 20 s on 16 vCPUs (AMD EPYC).", "Together these used 42 vCPU-minutes."]}}